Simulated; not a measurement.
{"formula": "NbBeBi", "space_group": "Cmcm", "property": "electric field gradients and quadrupole couplings", "method": {"name": "r²SCAN+rVV10", "program": "dft", "known_error": "In our tests on 74 crystals, 83 quadrupole couplings of various elements lay typically 10% from the measured ones, and within 25% four times in five, though small ones can be far off."}, "notes": ["The gradients are for atoms at rest. Vzz is the tensor's principal value of largest size. A coupling is the size of eQVzz/h, for the isotope's tabulated quadrupole moment Q (Stone, IAEA, INDC(NDS)-0833, 2021, and for Bi arXiv:2503.19488). The gradients are calculated with harder PAW data than usual, which can change the gradients at elements other than Bi by about a tenth.", "Spin–orbit coupling is left out, which can move the gradients at and beside Bi. In our tests it moved some heavy elements' by next to nothing, and Bi's in Bi₂Se₃ by over half."], "caution": "Some of these results are doubtful; see the notes after them.", "structure": {"cell": {"a": 3.501, "b": 19.097, "c": 3.496}, "sites": [["Nb", "4c", 0, 0.0624, 0.25], ["Be", "4c", 0, 0.469, 0.25], ["Bi", "4c", 0, 0.3356, 0.25]], "relaxed_in": "r²SCAN+rVV10", "starting_structure": "a guess, made by putting other elements into another crystal's structure, and relaxing or resizing it with learned potentials"}, "values": {"sites": {"Nb": {"Vzz_1e21_V_per_m2": 2.06, "asymmetry": 0.04, "isotope": "93Nb", "quadrupole_coupling_size_MHz": 15.9, "highest_NQR_line_MHz": 2.65}, "Be": {"Vzz_1e21_V_per_m2": 0.27, "asymmetry": 0.3, "isotope": "9Be", "quadrupole_coupling_size_MHz": 0.347, "highest_NQR_line_MHz": 0.176}, "Bi": {"Vzz_1e21_V_per_m2": -28.5, "asymmetry": 0.28, "Vzz_axis": "along b (towards a neighbouring Be)", "isotope": "209Bi", "quadrupole_coupling_size_MHz": 291, "highest_NQR_line_MHz": 48.1}}}, "ground_state": {"method": "r²SCAN+rVV10", "program": "dft", "energy_above_hull_meV_per_atom": 8, "magnetic_order": "none"}, "notes_on_the_results": {"notes": ["By Löwdin's projections, Bi's p orbital along the axis of Vzz holds 1.08 electrons, and the two across it 1.02 each on average. These counts move charge from anions to cations, so they compare only between sites with like neighbours, and to about 0.03 electron. In our tests an imbalance of under 0.2 electron followed the gradient poorly.", "At Nb and Be, a coarser mesh of k-points may change the gradient by up to a quarter, or by 0.04 × 10²¹ V/m² where it is small."]}, "run_times": {"this_property": ["r²SCAN+rVV10 single point with electric field gradients, 2 runs (6 atoms, 800 eV cutoff): 24 s (3,456 k-points) and 29 s (1,568 k-points) on 16 vCPUs.", "r²SCAN+rVV10 single point (6 atoms, 800 k-points): 34 s on 4 vCPUs (Intel Xeon).", "Together these used 16 vCPU-minutes."]}}